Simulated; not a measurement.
{"formula": "KGdMgTe3", "space_group": "Cmcm", "property": "relaxed structure and formation energy", "method": {"name": "r²SCAN+rVV10", "program": "dft"}, "notes": ["A learned potential took the relaxation's first steps, and DFT finished it. No distortion of lower symmetry was looked for, except any that an order of spins or orbitals brings, so the crystal may be unstable against one.", "The values with spin–orbit coupling rest on a further run, with no atom moved and the spins started along c. All the others leave it out.", "The hull is built from a list of measured and predicted phases of these elements, in the same method. Most of those were relaxed by a learned potential and then loosely by DFT, which in a few left the potential's cell as it was.", "A label such as Te1 counts that element's sites, in the structure's order.", "The formation energy is relative to bcc K, ferromagnetic hcp Gd, hcp Mg and trigonal Te.", "Our list of phases has no other structure of this formula, so none was compared.", "Its gap is called direct or indirect in the zone of the magnetic cell, which is twice as large as the crystal's primitive cell and folds its bands.", "The gap in r²SCAN+rVV10 is typically 20 to 30% too narrow, by our tests.", "With spin–orbit coupling a gap in r²SCAN+rVV10 is usually too narrow, so it needn't be nearer the real one than the gap without.", "r²SCAN+rVV10 can choose the wrong magnetic order, or give one to a crystal that really has none."], "caution": "Some of these results are doubtful; see the notes after them.", "structure": {"cell": {"a": 4.499, "b": 15.439, "c": 11.845}, "sites": [["K", "4c", 0, 0.2495, 0.25], ["Gd", "4a", 0, 0, 0], ["Mg", "4c", 0, 0.5346, 0.25], ["Te", "4c", 0, 0.9264, 0.25], ["Te", "8f", 0, 0.3668, 0.5571]], "relaxed_in": "r²SCAN+rVV10", "before_relaxation": {"source": "a calculated one from the Open Quantum Materials Database", "space_group": "Cmcm", "cell": {"a": 4.516, "b": 16.006, "c": 11.919}, "sites": [["K", "4c", 0, 0.2496, 0.25], ["Gd", "4a", 0, 0, 0], ["Mg", "4c", 0, 0.5337, 0.25], ["Te", "4c", 0, 0.9276, 0.25], ["Te", "8f", 0, 0.3705, 0.557]]}}, "values": {"formation_energy_eV_per_atom": -1.405, "energy_above_hull_meV_per_atom": 30, "cohesive_energy_eV_per_atom": 3.83, "band_gap_eV": 1.96, "gap_is_direct": false, "least_direct_gap_eV": 2.01, "density_g_per_cm3": 4.87, "volume_Å3_per_atom": 34.28, "magnetic_order": "antiferromagnetic", "kind_of_order_is_decided_in_this_method": true, "net_moment_μB_per_formula_unit": 0.0, "formation_energy_with_spin_orbit_eV_per_atom": -1.398, "band_gap_with_spin_orbit_eV": 1.62, "dimensions_of_bonding": 3, "is_polar": false, "nearest_neighbours_Å": {"Mg–Te": 2.75, "Gd–Te": 3.12, "K–Te": 3.54}, "neighbours": {"K": "8 Te (2 at 3.54, 4 at 3.67 and 2 at 4.06 Å) and 2 Mg at 4.01 Å", "Gd": "6 Te (4 at 3.12 and 2 at 3.17 Å) [GdTe₆ octahedron]", "Mg": "4 Te (2 at 2.75 and 2 at 2.80 Å) [MgTe₄ tetrahedron]", "Te1": "2 Mg at 2.80 Å (107° apart), 2 Gd at 3.17 Å and 2 K at 3.54 Å", "Te2": "1 Mg at 2.75 Å, 2 Gd at 3.12 Å and 3 K (2 at 3.67 and 1 at 4.06 Å)"}, "shortest_distances_of_other_pairs_Å": {"Gd–Mg": 3.76}, "lowest_mixture_of_other_formulas": [{"formula": "KGdTe2", "space_group": "R-3m", "share_of_atoms": 0.667, "formation_energy_eV_per_atom": -1.638, "structure_is_from": "the Materials Project"}, {"formula": "MgTe", "space_group": "P6_3mc", "share_of_atoms": 0.333, "formation_energy_eV_per_atom": -1.029, "structure_is_from": "the Materials Project"}], "energy_above_that_mixture_meV_per_atom": 30}, "notes_on_the_results": {"notes": ["Through its 6 Te, Gd shares edges with 2 Gd and 4 Mg, and corners with 2 Gd (Gd–Te–Gd 138°). Through its 4 Te, Mg shares edges with 4 Gd, and corners with 2 Mg (Mg–Te–Mg 107°). That count leaves out K.", "Its band edges weren't searched for again with spin–orbit coupling, so its gap with that may be too wide."], "on_the_method": {"known_error": "On compounds with a large volume per atom in our tests, it missed measured formation enthalpies by 0.06 eV per atom and volumes by 1.7% on average. Its competing phases and elements may have used any of our builds. Put on one zero, their energies agreed within 0.13 meV per atom in nine of ten, but about one magnetic run in fifty ended in another state."}}, "run_times": {"relaxation_and_ground_state": ["The learned potential PET-OMat, first guess at the structure, which DFT may not use (12 atoms): 13 s on 4 vCPUs (AMD EPYC).", "r²SCAN+rVV10 single point, 6 runs (12 atoms, spin-polarised): from 28 s (30 k-points, light settings) to 39 s (24 k-points) on 4 vCPUs (Intel Xeon), summing to 3.2 min.", "r²SCAN+rVV10 single point, 10 runs (spin-polarised): from 5 s (24 atoms, 12 k-points, light settings) to 37 s (24 atoms, 24 k-points, light settings) on 16 vCPUs, summing to 2.8 min.", "r²SCAN+rVV10 relaxation (12 atoms, 24 k-points, spin-polarised, 7 steps): 11 s on 16 vCPUs (AMD EPYC).", "r²SCAN+rVV10 single point with band energies, 4 runs (24 atoms, spin-polarised): from 27 s (8 k-points, bands at 11 k-points) to 65 s (72 k-points, bands at 10 k-points) on 16 vCPUs, summing to 2.8 min.", "r²SCAN+rVV10+SOC single point with band energies (24 atoms, 8 k-points, bands at 11 k-points): 51 s on 16 vCPUs (AMD EPYC).", "Together these used 2.0 vCPU-hours."]}}